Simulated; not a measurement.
{"formula": "NiS", "space_group": "P6_3/mmc", "property": "the elastic constants, and the bulk, shear and Young's moduli", "method": {"name": "small strains, starting from the crystal as relaxed in r²SCAN", "program": "our DFT code", "run_in": "r²SCAN", "as_run": ["Our DFT code strained the relaxed crystal, in r²SCAN."], "in_general": "The cell is strained slightly along each independent direction, its atoms are relaxed, and the elastic constants are read from the stresses, in the ground state's own method and magnetic order. The moduli are Hill's means for a dense polycrystal at 0 K. They say how a perfect crystal gives at first, and nothing of when it yields or breaks. Our DFT code, VASP or ABINIT gives the forces and stresses, and our own scripts fit the constants to them. Outside our DFT code they also relax the atoms, and they correct VASP's stress for its cutoff."}, "notes": ["Our DFT code strained the relaxed crystal, in r²SCAN."], "values": {"bulk_modulus_in_GPa": 113, "shear_modulus_in_GPa": 51, "Young's_modulus_in_GPa": 133}, "structure": {"cell": {"a": 3.466, "c": 5.395}, "sites": [["Ni", "2a", 0, 0, 0], ["S", "2c", "1/3", "2/3", 0.25]], "relaxed_in": "r²SCAN", "starting_structure": "a measured one from the Crystallography Open Database"}, "notes_on_the_results": {"notes": ["Elastic constants in GPa (atoms relaxed under strains of about 1%, x along a and y in the plane of a and b): C₁₁ = 194, C₁₂ = 79.9, C₁₃ = 72.6, C₃₃ = 180, C₄₄ = 43.5.", "A polycrystal, by Hill's mean: bulk modulus 113 GPa, shear modulus 51.2 GPa, Young's modulus 133 GPa, Poisson's ratio 0.30."]}, "run_times": {"this_calculation": ["Our DFT code, r²SCAN relaxation in a fixed cell for the elastic constants, 5 runs (4 atoms, 1,152 k-points, spin-polarised): from 6 s (1 step) to 29 s (3 steps) on 16 vCPUs, summing to 95 s."]}}